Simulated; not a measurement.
{"material": "amorphous SiO₂/largely crystalline HfO₂ with an oxide layer of 75% U and 25% Te", "family": "dipole layers between amorphous silica and largely crystalline hafnia", "design": {"dopant": "Te", "codopant": "U", "share": 75}, "added_cations_1e14_per_cm2": {"Te": 1.81, "U": 5.44}, "method": "Learned potentials made this structure. NEP89 quenched the two films, and PET-MAD relaxed them, and then, with every mass set to 25 u, melted the middle of the stack at 5000 K, held it at 3200 K for 4.5 ps, cooled it to 1400 K in 9 ps and then to 100 K, and relaxed it. r²SCAN at 500 eV (PAW, Γ point, dipole correction) then relaxed it for up to 12 steps, towards 0.12 eV/Å. Atoms tagged 0 stayed where the potentials put them, and those tagged 2 moved as one body. The undoped stacks' and crystalline oxides' values were calculated beforehand in the DFT code, with the same PAW files. A threshold shift is the vacuum step of a blank, which is the same stack with a layer of HfO₂, less this stack's.", "check_against_measurements": "This method missed its check: for six elements, differences between mean shifts were 0.32 V off, where 0.25 was allowed and predicting no change gives 0.44. That supports a large change's direction, and not its size. The other quantities are unchecked. No measured shift was compared for Te. No measured shift was compared for U.", "limits": "There is no silicon channel, gate metal or fixed charge, and the layer was put at the interface by hand. The potentials have no explicit long-range electrostatics. PET-MAD's energies favour large dipoles more than r²SCAN's do, so it probably exaggerates differences between layers. The slab's free faces can set its gap. The melt's height is fixed by an assumed volume for each oxide, which the added thickness mostly repeats.", "note": "This is one small glass. Its step scatters from glass to glass by 0.6 to 1.2 V, depending on the layer, so only the mean of many is a prediction. A state's shares are as the DFT code divides it among the atoms, and another division would give other shares.", "zero_of_the_shifts": "The blank only adds HfO₂ to HfO₂, which should shift nothing, yet its vacuum step lies 0.26 ± 0.05 V from that of the stack with no layer, for an unknown cause. So the zero of these shifts is unsure by about that much, and those from the blank were mostly more negative than the measured ones.", "threshold_shift_of_all_cells_V": {"mean": -0.305, "standard_error": 0.071, "cells": 121, "mean_from_the_stack_with_no_layer": -0.029}, "left_out_of_the_mean_because": "the gap was under 0.2 eV", "r2SCAN": {"vacuum_step_hafnia_less_silica_eV": -3.184, "slab_gap_eV": 0.018, "highest_filled_state_shares": {"O": 0.96, "Si": 0.04, "Hf": 0.0, "U": 0.0, "Te": 0.0}, "lowest_empty_state_shares": {"O": 0.11, "Si": 0.0, "Hf": 0.01, "U": 0.88, "Te": 0.0}, "threshold_shift_V": 2.233, "largest_force_left_eV_per_angstrom": 0.192, "dopants": {"Te": {"effective_coordination_number": 3.32, "oxygen_bond_angstrom": 1.911, "share_of_its_oxygens_on_Si": 0.43, "share_of_its_oxygens_on_Hf": 0.14}, "U": {"effective_coordination_number": 4.87, "oxygen_bond_angstrom": 2.053, "share_of_its_oxygens_on_Si": 0.14, "share_of_its_oxygens_on_Hf": 0.59}}, "Si_O_Si_bridges": 44, "oxygens_on_one_Si": 8, "O_O_bonds": 0}, "structure_from_the_learned_potentials": {"cell_angstrom": [10.5, 10.5, 30.0], "elements": "O O O O Si O O Si O O O Si O O Si O O Si O O O O O O O O O O Si O Si O Si O O Si O Si O O O O Si O Si O O Si O O Si Si Si O O Si O O O O O Si Si O Si Si O Si Si Si O O O O O O O O O O Hf Hf Hf Hf Hf O Hf O O Hf Hf O O O O O O O O Hf O O O Hf Hf O Hf O O Hf Hf O Hf O O Hf O O O O O O Hf O O Hf Hf Hf O O Hf Hf Hf O Hf O O O O O O O O O U U U O O O O O O O O O O O O O Te U O U Te O O O O O O O U O", "tags": "010000101011000010001100101101100111011101101010101010001111111000110110212121212221211122121222221122121221111222212111122112112111222211111221111111111111111111111111111111", "positions_angstrom": [[1.927, 1.31, 7.45], [6.178, 2.705, 20.708], [3.949, 4.829, 5.678], [0.362, 1.265, 5.329], [1.901, 1.433, 5.817], [4.692, 8.739, 5.194], [6.127, 6.242, 12.545], [2.369, 4.428, 5.808], [4.628, 4.078, 12.42], [0.579, 6.617, 7.252], [0.544, 6.377, 11.721], [5.298, 5.314, 11.529], [9.398, 4.539, 7.03], [5.057, 4.369, 7.879], [8.849, 8.543, 5.874], [2.846, 0.21, 5.302], [3.786, 8.85, 11.347], [0.757, 1.27, 8.566], [10.086, 7.746, 5.153], [2.122, 8.178, 5.673], [9.278, 10.202, 11.387], [8.641, 6.115, 12.729], [7.41, 8.107, 5.241], [7.438, 3.297, 8.255], [5.521, 2.424, 9.791], [5.612, 6.641, 6.488], [4.698, 7.868, 9.222], [2.118, 3.68, 11.562], [5.364, 5.053, 6.448], [0.567, 1.55, 11.818], [3.045, 4.119, 12.803], [6.166, 9.104, 7.313], [8.04, 3.655, 6.778], [4.232, 0.984, 11.606], [0.332, 5.326, 9.367], [8.541, 7.726, 8.965], [9.86, 1.13, 7.762], [0.318, 0.059, 11.194], [2.802, 5.646, 13.426], [0.692, 2.64, 9.5], [2.357, 2.89, 5.255], [7.677, 8.933, 9.683], [7.398, 7.118, 13.019], [6.804, 4.389, 5.967], [0.698, 3.003, 11.101], [1.598, 4.3, 7.264], [2.089, 7.372, 9.838], [5.981, 8.136, 6.005], [6.793, 0.421, 11.188], [1.528, 5.65, 5.054], [5.412, 0.982, 10.509], [9.491, 1.085, 6.174], [6.07, 3.742, 9.038], [8.904, 10.156, 5.723], [3.611, 9.394, 7.5], [0.962, 7.053, 5.735], [0.358, 3.148, 19.066], [9.979, 7.806, 9.778], [7.873, 6.298, 8.954], [0.838, 0.067, 9.642], [6.179, 4.758, 10.312], [7.792, 9.646, 11.124], [3.601, 7.562, 10.37], [8.875, 8.168, 7.448], [4.966, 9.235, 8.391], [0.256, 5.11, 7.768], [4.02, 6.142, 11.004], [10.062, 5.377, 12.521], [3.306, 9.262, 5.901], [0.628, 6.747, 10.144], [5.099, 0.022, 9.271], [8.444, 2.309, 5.954], [2.637, 6.608, 24.884], [2.645, 0.327, 21.301], [2.633, 1.358, 24.887], [7.459, 3.337, 16.595], [6.134, 9.048, 24.943], [0.9, 0.448, 19.292], [4.382, 1.398, 22.933], [4.193, 5.304, 19.461], [9.635, 5.236, 23.413], [4.385, 2.651, 24.517], [0.886, 7.9, 24.514], [7.891, 6.482, 20.803], [7.884, 7.901, 24.514], [8.0, 4.825, 19.55], [1.055, 6.658, 20.829], [9.524, 2.643, 21.168], [7.884, 1.4, 22.932], [0.885, 2.65, 24.515], [0.745, 1.761, 20.831], [2.635, 9.048, 24.946], [8.757, 7.804, 19.708], [0.886, 4.122, 23.126], [0.881, 1.399, 22.931], [2.635, 3.799, 24.944], [9.634, 6.605, 24.885], [7.882, 6.65, 22.93], [6.766, 8.578, 17.743], [2.582, 9.449, 19.723], [6.133, 6.607, 24.885], [9.635, 3.796, 24.938], [9.694, 0.108, 21.251], [2.637, 10.486, 23.418], [0.909, 0.549, 17.036], [6.134, 1.358, 24.887], [6.135, 5.237, 23.414], [4.567, 7.665, 16.253], [9.743, 5.777, 21.332], [9.689, 9.506, 19.468], [4.397, 1.619, 20.821], [7.884, 9.373, 23.127], [6.135, 10.487, 23.417], [9.635, 9.045, 24.938], [6.135, 3.798, 24.941], [7.915, 1.542, 20.803], [4.383, 6.648, 22.928], [4.583, 2.884, 18.639], [10.01, 3.965, 11.688], [2.684, 7.991, 21.204], [8.269, 2.302, 18.778], [4.384, 4.121, 23.127], [4.384, 7.899, 24.515], [1.12, 5.568, 19.071], [6.194, 5.893, 18.084], [7.885, 2.651, 24.515], [5.997, 4.326, 19.408], [2.809, 8.742, 15.768], [4.385, 9.371, 23.128], [2.542, 9.779, 17.656], [4.349, 6.859, 20.814], [6.002, 9.398, 19.457], [9.636, 10.486, 23.415], [0.889, 9.373, 23.128], [2.635, 5.236, 23.414], [7.884, 4.123, 23.126], [9.692, 10.023, 17.519], [6.051, 5.397, 21.21], [2.612, 5.476, 21.331], [1.339, 10.12, 15.42], [7.468, 8.535, 12.267], [9.635, 1.354, 24.887], [0.884, 6.647, 22.93], [4.301, 0.289, 19.334], [2.592, 4.123, 18.676], [6.413, 7.018, 16.486], [4.257, 1.234, 17.118], [3.265, 4.832, 17.024], [5.817, 5.24, 15.389], [4.244, 8.265, 19.291], [0.142, 5.093, 14.014], [6.018, 0.222, 21.267], [6.242, 7.891, 20.78], [3.238, 8.597, 13.862], [4.165, 10.45, 15.716], [1.267, 9.524, 12.002], [2.602, 2.79, 20.427], [2.546, 3.388, 14.204], [1.697, 6.996, 15.858], [9.993, 2.026, 16.723], [3.053, 10.057, 12.633], [1.876, 5.159, 15.178], [0.843, 8.325, 19.624], [9.648, 4.339, 18.086], [6.495, 3.559, 14.969], [5.025, 2.595, 15.605], [7.818, 0.629, 15.418], [7.25, 7.467, 14.62], [8.856, 5.666, 17.111], [0.791, 4.34, 16.783], [2.396, 2.078, 17.297], [7.829, 10.449, 19.465], [8.149, 1.188, 17.104], [6.095, 0.654, 17.614]]}, "structure_after_r2SCAN": {"cell_angstrom": [10.5, 10.5, 30.0], "elements": "O O O O Si O O Si O O O Si O O Si O O Si O O O O O O O O O O Si O Si O Si O O Si O Si O O O O Si O Si O O Si O O Si Si Si O O Si O O O O O Si Si O Si Si O Si Si Si O O O O O O O O O O Hf Hf Hf Hf Hf O Hf O O Hf Hf O O O O O O O O Hf O O O Hf Hf O Hf O O Hf Hf O Hf O O Hf O O O O O O Hf O O Hf Hf Hf O O Hf Hf Hf O Hf O O O O O O O O O U U U O O O O O O O O O O O O O Te U O U Te O O O O O O O U O", "tags": "010000101011000010001100101101100111011101101010101010001111111000110110212121212221211122121222221122121221111222212111122112112111222211111221111111111111111111111111111111", "positions_angstrom": [[1.927, 1.31, 7.45], [6.333, 2.048, 20.742], [3.949, 4.829, 5.678], [0.362, 1.265, 5.329], [1.901, 1.433, 5.817], [4.692, 8.739, 5.194], [6.167, 6.273, 12.437], [2.369, 4.428, 5.808], [4.716, 4.024, 12.305], [0.579, 6.617, 7.252], [0.618, 6.337, 11.724], [5.339, 5.315, 11.454], [9.398, 4.539, 7.03], [5.057, 4.369, 7.879], [8.849, 8.543, 5.874], [2.846, 0.21, 5.302], [3.821, 8.84, 11.271], [0.757, 1.27, 8.566], [10.086, 7.746, 5.153], [2.122, 8.178, 5.673], [9.323, 10.22, 11.415], [8.712, 6.029, 12.704], [7.41, 8.107, 5.241], [7.438, 3.297, 8.255], [5.564, 2.398, 9.834], [5.612, 6.641, 6.488], [4.72, 7.834, 9.182], [2.173, 3.676, 11.452], [5.364, 5.053, 6.448], [0.654, 1.538, 11.824], [3.146, 3.986, 12.683], [6.166, 9.104, 7.313], [8.04, 3.655, 6.778], [4.248, 0.952, 11.667], [0.339, 5.315, 9.37], [8.574, 7.743, 8.972], [9.86, 1.13, 7.762], [0.371, 0.055, 11.198], [2.878, 5.432, 13.498], [0.689, 2.635, 9.482], [2.357, 2.89, 5.255], [7.7, 8.895, 9.76], [7.473, 7.025, 12.988], [6.804, 4.389, 5.967], [0.742, 2.974, 11.066], [1.598, 4.3, 7.264], [2.103, 7.358, 9.814], [5.981, 8.136, 6.005], [6.795, 0.368, 11.276], [1.528, 5.65, 5.054], [5.421, 0.951, 10.556], [9.491, 1.085, 6.174], [6.067, 3.711, 9.018], [8.904, 10.156, 5.723], [3.611, 9.394, 7.5], [0.962, 7.053, 5.735], [0.668, 2.464, 18.987], [9.996, 7.791, 9.812], [7.904, 6.312, 8.91], [0.862, 0.066, 9.645], [6.226, 4.768, 10.252], [7.839, 9.621, 11.191], [3.621, 7.529, 10.318], [8.875, 8.168, 7.448], [4.966, 9.235, 8.391], [0.256, 5.11, 7.768], [4.022, 6.117, 10.994], [10.142, 5.318, 12.501], [3.306, 9.262, 5.901], [0.652, 6.726, 10.14], [5.123, -0.01, 9.316], [8.444, 2.309, 5.954], [2.825, 5.92, 24.769], [2.855, -0.394, 21.186], [2.821, 0.671, 24.772], [7.731, 2.378, 15.781], [6.323, 8.36, 24.827], [1.109, -0.226, 19.196], [4.57, 0.711, 22.817], [4.531, 4.593, 19.351], [9.824, 4.549, 23.297], [4.573, 1.964, 24.401], [1.074, 7.213, 24.399], [8.072, 5.854, 20.734], [8.072, 7.213, 24.399], [8.173, 4.351, 19.385], [1.212, 5.992, 20.693], [9.643, 1.974, 20.91], [8.072, 0.713, 22.816], [1.073, 1.963, 24.4], [0.901, 1.095, 20.719], [2.824, 8.361, 24.831], [8.885, 7.269, 19.716], [1.075, 3.434, 23.011], [1.069, 0.712, 22.815], [2.824, 3.112, 24.829], [9.822, 5.917, 24.769], [8.07, 5.963, 22.814], [6.849, 7.527, 17.722], [2.784, 8.748, 19.618], [6.321, 5.92, 24.769], [9.823, 3.109, 24.822], [9.862, -0.546, 21.132], [2.826, 9.799, 23.302], [1.058, -0.034, 16.978], [6.323, 0.671, 24.772], [6.323, 4.55, 23.298], [4.679, 6.904, 16.009], [9.924, 5.103, 21.224], [9.882, 8.885, 19.348], [4.59, 0.912, 20.708], [8.073, 8.686, 23.011], [6.323, 9.8, 23.301], [9.824, 8.357, 24.822], [6.324, 3.111, 24.826], [8.023, 0.872, 20.67], [4.571, 5.961, 22.812], [4.754, 2.098, 18.675], [10.055, 3.915, 11.671], [2.866, 7.281, 21.075], [7.96, 1.926, 18.561], [4.573, 3.434, 23.012], [4.573, 7.212, 24.399], [1.202, 4.897, 18.948], [6.293, 4.652, 17.512], [8.073, 1.964, 24.4], [6.314, 3.538, 19.302], [3.007, 8.183, 15.589], [4.573, 8.684, 23.012], [2.794, 9.22, 17.528], [4.55, 6.145, 20.694], [6.215, 8.639, 19.308], [9.825, 9.799, 23.299], [1.077, 8.686, 23.013], [2.824, 4.549, 23.299], [8.073, 3.436, 23.01], [9.861, 9.423, 17.414], [6.288, 4.713, 21.116], [2.773, 4.768, 21.134], [1.524, 9.607, 15.356], [7.594, 8.509, 12.377], [9.823, 0.667, 24.772], [1.072, 5.96, 22.815], [4.541, -0.446, 19.238], [2.809, 3.447, 18.729], [6.511, 6.126, 16.253], [4.38, 0.523, 17.075], [3.282, 4.231, 17.065], [6.231, 4.523, 14.827], [4.427, 7.552, 19.174], [0.242, 4.949, 13.98], [6.25, -0.48, 21.147], [6.392, 7.205, 20.698], [3.242, 8.247, 13.679], [4.389, 9.851, 15.57], [1.319, 9.513, 12.006], [2.791, 2.095, 20.438], [2.702, 3.094, 14.017], [1.82, 6.523, 15.91], [10.084, 1.442, 16.822], [3.105, 9.899, 12.654], [1.947, 4.716, 15.153], [1.015, 7.668, 19.495], [9.856, 3.644, 18.016], [6.381, 2.683, 14.529], [5.05, 2.076, 15.714], [8.093, -0.355, 15.374], [7.303, 7.125, 14.637], [8.98, 4.866, 16.981], [0.803, 3.706, 16.535], [2.578, 1.464, 17.26], [8.007, 9.884, 19.231], [8.23, 0.518, 16.937], [6.227, -0.198, 17.366]]}, "run_times": ["melt and quench of 2 cells with the learned potential PET-MAD, 64 runs (174 atoms): 2,227 to 6,177 s each on 4 vCPUs (AMD EPYC, Intel Xeon).", "r²SCAN relaxation, 127 runs (174 atoms): 573 to 6,241 s each on 16 vCPUs (AMD EPYC, Intel Xeon).", "HSE06 single point, 4 runs (174 atoms): 844 to 1,177 s each on 16 vCPUs (AMD EPYC)."]}